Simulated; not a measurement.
{"film": "amorphous In–Zn oxide (In:Zn = 5:1)", "defect": "one added H", "method": "Plane-wave PAW DFT in VASP 6.6.1, with the potentials In_d, Ga_d_GW, Zn, O and H, at 450 eV, in a periodic amorphous cell of about 72 metal atoms, made self-consistent at the one k-point (¼, ¼, ¼). Each run begins with a rough one in PBEsol, which in a charged cell gives a BRMIX warning, as it starts from neutral atoms. Every run is a single point at a structure that r²SCAN relaxed in our DFT code, in a cell that a learned potential had quenched. A defect's structure is a minimum from a search about one site. It needn't be the lowest there, nor its charge the stable one. The cell has one defect for about 100 O, and a uniform background cancels any charge. Its O are matched to the perfect film's by the least movement, which also names any vacant site, and a distance from the defect is from the nearest of that site and its H. r²SCAN and LAK are meta-GGAs, and HSE06 is a screened hybrid. A shift is a core electron's binding energy, as XPS sees it, less its element's mean in the perfect cell. An initial-state shift has no hole, and is that of the depth of r²SCAN's 1s level, for the metals too. A shift with the hole comes from the cost in total energy of taking an electron from one atom's O 1s, In 3d, Ga 2p or Zn 2p shell and out of the cell, while the valence electrons relax, without spin, and the atoms and the other core electrons are held. That cost less the 1s level's depth is set against its mean over eight O, or two atoms of that metal, drawn at random from the perfect cell, and the difference is added to the initial-state shift. A defect's cell is aligned with the perfect one on the levels of the half of the atoms that lie furthest from the defect. The atoms described are any hydroxyl's O, the nearest metal to any H on metal and, where electrons are trapped, the nearby metal or pair of metals whose spheres gain most s electrons in r²SCAN. Beside an H, those must also match the metals that hold the electrons in our DFT code. If that leaves no O or no metal, the most changed one is added, which is that within 4 Å whose 1s level the defect moves most, up or down. In, Ga and Zn count as bonded to O within 2.65, 2.35 and 2.5 Å, and to H within 2.45, 2.2 and 2.25, and H to O within 1.3.", "film's_making": "The film is modelled by 7 cubic, periodic and stoichiometric cells of 174 atoms, with no surface and no hydrogen of their own. A learned potential cooled each from a melt, at 30 K/ps from 1,900 to 700 K, at no pressure. Most compositions were cooled more slowly, but those like this one then tend to crystallise. 1 more of this film's cells was dropped for beginning to crystallise. r²SCAN relaxed the cells to zero pressure, though a cube keeps a shear stress of about 1 GPa, and aged them: it put a vacancy (neutral, and +2) or a proton at each O, or a hydride beside each metal atom, relaxed, undid that and relaxed again, and kept any form that was over 0.04 eV lower with no O–O or metal–metal bond. A wider search can still find lower ones. A sputtered or ALD film isn't made so, and its structure may differ.", "known_errors": "An initial-state shift can have the wrong sign beside a defect: in our first 450 or so defects, r²SCAN's hole added 0.4 to 1.0 eV at a hydroxyl, and took 0.3 to 1.0 eV from a metal with trapped electrons, 0.2 ± 0.1 from a hydride's metal and 0.1 ± 0.2 from an O beside a vacancy. Beside a charged defect that was alone, with no free carriers, the shifts would be roughly 0.2 eV higher for each positive charge and lower for each negative one, which can be 100% of them, and that isn't added. The few drawn atoms leave the zero of the shifts with a hole unsure by about 0.04 eV, or 8% of a shift of 0.5 eV. In five defects' cells, a cutoff of 600 eV or four k-points moved r²SCAN's shifts by at most 0.01 eV, or 2% of their mean size. Between gases, such shifts were within about 5% of those of PySCF with all electrons, though each metal had only two or three gases. No larger cell was tried, and no second code has repeated a film.", "lab_check": "Against hydroxyls' measured O 1s shifts in eight crystalline hydroxides and oxyhydroxides, r²SCAN's were 14% (0.16 eV) off on average, mostly too small, which passes our bar of 25%. LAK's and HSE06's were 12% off. In amorphous InGaZnO₄, ZnGa₂O₄ and ZnAl₂O₄, seven separations of O 1s from a metal's line, less the same in that metal's own oxide, were 92% (0.23 eV) off in r²SCAN, which misses that bar, though the sources themselves scatter by 0.1 to 0.3 eV. The shifts of metal–metal bonds in GaSe and InSe had the right sign and were 33% too small, but are too few for a test. No shift at a vacancy or a hydride was checked.", "series": "XPS shifts: added H atoms in amorphous In–Zn oxide (In:Zn = 5:1)", "cell": {"name": "cell 4, site 96", "atoms_with_no_defect": "In60 Zn12 O102", "side_Å": 13.25, "film's_density_g/cm³": 6.63}, "charge": "+1", "hydrogen_is": "a hydroxyl", "atoms_within_4_Å_of_the_defect_or_described_below,_by_their_numbers_in_this_cell,_xyz_in_Å": "H 174: 0.00 0.00 0.00; O 103: 0.39 -0.12 -0.94; O 133: -0.46 0.32 1.48; O 114: -0.11 2.42 -0.65; In 48: -1.16 1.15 -1.99; In 50: 1.46 -2.09 -0.61; In 44: 1.83 1.67 -0.91; In 31: 1.54 0.49 2.25; Zn 71: -2.35 -1.53 -0.48; O 96: 1.97 -1.50 1.41; O 120: -0.58 -2.74 -0.73; In 18: -0.98 2.41 1.66; O 132: 2.87 0.95 0.71; O 94: -2.88 0.16 -1.34; In 39: -0.89 -1.25 2.94; O 145: -2.26 -2.00 1.41; O 153: 3.27 -1.16 -1.20; O 127: 1.00 2.58 2.66; O 137: 2.30 1.39 -2.89; O 95: 1.35 -2.11 -3.08", "about_this_form": ["The film doesn't go back once this defect is undone, so its changes include a lasting rearrangement."], "atoms": [{"line": "O 1s of atom 103", "is": "a hydroxyl's O", "neighbours_(and_how_many_O_each_metal_has)": "In at 2.26 Å (5 O), In at 2.26 Å (6 O), In at 2.30 Å (5 O); H at 1.020 Å", "from_the_defect_Å": 1.02, "in_the_perfect_film": "Zn at 2.03 Å (5 O), In at 2.20 Å (5 O), In at 2.23 Å (5 O), In at 2.32 Å (6 O)", "moved_from_there_Å": 0.26, "initial-state_shift_in_r²SCAN_eV": 0.43, "of_which_the_change_from_the_perfect_film_eV": 0.76, "shift_with_the_hole_eV": {"r²SCAN": 1.0, "LAK": 1.12, "HSE06": 1.0}}, {"line": "In 3d of atom 31", "is": "the most changed metal within 4 Å", "neighbours": "O at 2.09, 2.15, 2.15, 2.19, 2.20 and 2.22 Å; nearest metal In at 3.07 Å", "from_the_defect_Å": 2.77, "in_the_perfect_film": "O at 2.10, 2.15, 2.17, 2.20, 2.22 and 2.25 Å; nearest metal In at 3.13 Å", "moved_from_there_Å": 0.12, "initial-state_shift_in_r²SCAN_eV": -0.4, "of_which_the_change_from_the_perfect_film_eV": -0.26, "shift_with_the_hole_eV": {"r²SCAN": -0.36, "LAK": -0.36, "HSE06": -0.37}}], "other_atoms_within_4_Å": {"columns": "the atom (and its neighbours), its distance from the defect in Å, its initial-state shift in r²SCAN, and the change in that from the perfect film, in eV", "rows": ["O 133 (In3, was In3Zn) 1.59 -0.30 -0.34", "O 114 (In4) 2.51 0.13 -0.02", "In 48 (5 O) 2.58 0.34 0.02", "In 50 (6 O) 2.62 0.04 -0.12", "In 44 (5 O) 2.64 -0.06 0.09", "Zn 71 (4 O, was 5 O) 2.84 0.39 0.15", "O 96 (In4) 2.85 0.09 -0.21", "O 120 (In3Zn) 2.90 0.28 0.13", "In 18 (6 O) 3.09 -0.25 -0.06", "O 132 (In4) 3.11 -0.29 -0.04", "O 94 (In3Zn) 3.18 0.64 0.20", "In 39 (6 O) 3.32 0.38 -0.19", "O 145 (In2Zn2) 3.33 -0.11 -0.05", "O 153 (In2Zn, was In3Zn) 3.67 -0.49 -0.34", "O 127 (In4) 3.83 0.02 -0.07", "O 137 (In2Zn2) 3.95 0.33 0.05", "O 95 (In4Zn) 3.97 0.27 0.00"]}, "initial-state_shifts_in_r²SCAN_of_the_cell's_101_O_other_than_a_hydroxyl's": {"mean_change_from_the_perfect_film_of_the_11_within_4_Å_eV": -0.06, "greatest_eV": {"here": 0.88, "at_the_same_sites_in_the_perfect_film": 0.88}, "number_over_+0.8_eV": {"here": 1, "at_the_same_sites_in_the_perfect_film": 1}}, "rough_addition_to_the_shifts_beside_the_defect_if_it_were_alone,_with_no_background_or_free_carriers,_as_a_point_charge_in_the_film's_calculated_static_permittivity_eV": 0.17, "mean_seconds_for_one_hole_on_16_vCPUs,_with_the_last_two_starting_from_r²SCAN's_orbitals": {"the start in PBEsol": 220, "r²SCAN": 313, "LAK": 452, "HSE06": 2086}, "run_times": ["r²SCAN ground state, with core levels and field gradients, in VASP, 2 runs (174 to 175 atoms): 543 to 573 s each on 16 vCPUs (AMD EPYC, Intel Xeon).", "single points with a core hole in r²SCAN, then LAK, then HSE06, in VASP, 2 runs (175 atoms): 3,068 to 3,081 s each on 16 vCPUs (Intel Xeon).", "LAK ground state, with core levels and field gradients, in VASP (175 atoms): 880 s on 16 vCPUs (AMD EPYC).", "HSE06 ground state, with core levels and field gradients, in VASP (175 atoms): 2,844 s on 16 vCPUs (AMD EPYC)."]}